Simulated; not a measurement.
{"formula": "ZrIr3", "space_group": "Pm-3m", "property": "phonon-limited electrical resistivity", "method": {"name": "Harmonic phonons and their coupling to the electrons by linear response in PBEsol, with spin–orbit coupling, and then the Boltzmann equation, whose result our own script scales to the converged plasma energy", "program": "dft", "known_error": "In our tests on 16 heavy metals it gave 0.6 to 1.3 times the measured resistivities, and typically 0.85 times."}, "notes": ["The mesh of phonons stands for a supercell 12 Å wide. The electrons' smearing of 0.4 eV, with which the phonons were calculated, can hide a weak charge-density wave. For the sums over the Fermi surface, the phonons and their coupling were interpolated onto a much denser mesh.", "The wire is a square one along an edge of the cubic cell, whose walls scatter every electron diffusely. Wires in other directions may differ: in our two tests on cubic metals, they gave up to 7% more in NiAl, and about twice as much in ReO₃.", "In our tests on 19 superconductors, which were without spin–orbit coupling, λ in PBEsol missed the value inferred from experiment by a factor of 1.4 on average.", "It's in PBEsol since we don't run r²SCAN's linear response with spin–orbit coupling."], "caution": "Some of these results are doubtful; see the notes after them.", "structure": {"cell": {"a": 3.955}, "sites": [["Zr", "1a", 0, 0, 0], ["Ir", "3c", 0, 0.5, 0.5]], "relaxed_in": "r²SCAN", "starting_structure": "a measured one from the Crystallography Open Database"}, "values": {"resistivity_300K_microohm_cm": 12, "resistivity_rise_300K_percent_per_K": 0.36, "resistivity_77K_microohm_cm": 1.8, "resistivity_of_8nm_wire_along_best_of_three_axes_300K_microohm_cm": 23, "current_weighted_mean_free_path_300K_nm": 9.2, "drude_lifetime_300K_fs": 13, "electronic_thermal_conductivity_by_wiedemann_franz_300K_W_per_m_K": 63, "plasma_energy_eV": 5.7, "root_mean_square_fermi_speed_1e6_m_per_s": 0.5, "states_of_both_spins_at_fermi_level_per_eV_per_atom": 0.76, "electron_phonon_coupling_lambda": 0.37, "transport_electron_phonon_coupling": 0.36, "phonon_energy_below_which_half_of_the_transport_coupling_lies_meV": 17, "phonon_energy_below_which_half_of_the_resistivity_at_77K_lies_meV": 17}, "ground_state": {"method": "r²SCAN", "program": "dft", "energy_above_hull_meV_per_atom": 0, "magnetic_order": "none"}, "notes_on_the_results": {"notes": ["The values aren't for the structure given, but for the one to which it relaxes again in PBEsol without spin–orbit coupling, where its volume is 1.7% smaller.", "The density of states is averaged over much less than 0.1 eV, and a mean over that range differs from it.", "In μΩ cm, the resistivity is 1207 times the transport coupling, λ_tr, over the square of the plasma energy in eV, times 0.96 for how fully 300 K excites the phonons, and times 0.89 for the rest: the current favours the states that scatter least, and the bands change within kT of the Fermi level. The rise with temperature and the value at 77 K are by Ziman's formula, which at 77 K lay 10 to 80% above the full Boltzmann equation in our tests.", "The mean free path isn't scaled to the converged plasma energy, and its convergence with the mesh for the Fermi surface wasn't checked. With an eighth of the points on the mesh for the Fermi surface, the resistivity comes out within 1%, and the wire's differs by 1%. The full mesh's density of states is within 3% of the converged one. The phonons' own mesh wasn't refined. The phonons were calculated directly at none of the wavevectors that would double the primitive cell, so an instability there could be missed."]}, "run_times": {"this_property": ["PBEsol single point (4 atoms, 128 k-points): 4 s on 4 vCPUs (AMD EPYC).", "PBEsol relaxation, 2 runs (4 atoms): 6 s (686 k-points, 5 steps) and 9 s (3,456 k-points, 4 steps) on 4 vCPUs (AMD EPYC).", "PBEsol+SOC DFPT electron–phonon coupling with its ground state, Boltzmann resistivity and Eliashberg equations (4 atoms, 9×9×9 k-mesh, 3×3×3 q-mesh, 26×26×26 fine k- and q-mesh): 6.7 min on 60 vCPUs (AMD EPYC).", "Together these used 6.8 vCPU-hours."]}}